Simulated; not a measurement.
{"material": "amorphous Ga₆₄In₃₆ oxide", "family": "amorphous oxide semiconductors", "design": {"base": "In", "second": "Ga", "second_percent": 64, "third": null, "third_percent": 0, "fourth": null, "fourth_percent": 0}, "nominal_atomic_percent": {"Ga": 25.6, "In": 14.4, "O": 60.0}, "method": "One cell of this glass, which learned potentials quenched from the melt and DFT then relaxed. One cell's values scatter about the glass's. Springs kept the hot anions from pairing. So fast a quench leaves more disorder than a real glass has, and the composition may really crystallise or unmix. VASP then calculated the cells in r²SCAN+rVV10 at one k-point, without spin. A cell counts as relaxed if no force is over 0.15 eV/Å. A learned potential proposes how the ions follow a strain or a field, and directions in which it slides are pinned. That can leave one cell's modulus a fifth too high. The moduli are Voigt's averages, an upper bound. Neighbours are counted within 1.32 times the cation's usual distance to its three nearest anions, and their means are over the cations. The mean bond length averages each kind of bond's median. The formation energy is from the elements' crystals and molecules, whose runs had their own cutoff and k-meshes, with no correction. The electrons' responses are plain r²SCAN's. The spectrum is of independent electrons on a finer mesh, with the empty bands raised by HSE06's shift. Tauc's line is fitted where α is 30,000 to 200,000 per cm, and no gap is given where it ends well below the cells' lowest transitions. The index is at 633 nm, from ε∞ in a finite field, with that spectrum's dispersion.", "check_against_measurements": {"summary": "Against measurements on dense films and bulk glasses of oxides and oxynitrides, this method's mean error, and its root-mean-square error in a change, were: density 1% low and 5% (45 cases); Young's modulus 18% low and 21% (29 cases); index 1% high and 3% (34 cases); dielectric constant κ 3% low and 37% (76 cases); Tauc gap 13% low and 23% (31 cases, and 1 with no value). Over amorphous materials of all sorts, they were 1% high and 2% for 50 bond lengths, and 1% high and 13% for 53 coordination numbers. No formation energy or thermal conductivity was compared.", "properties": {"density": {"bar": "met", "least_change_taken_as_resolved": "12%"}, "Young's modulus": {"bar": "missed, with an error in a change of 21% (23% among films), against a bar of 11% and 64% for predicting no change", "least_change_taken_as_resolved": "26%"}, "refractive index": {"bar": "missed, with an error in a change of 4.1% among films, against a bar of 3.5% and 19% for predicting no change", "least_change_taken_as_resolved": "7%"}, "dielectric constant κ": {"bar": "missed, with an error in a change of 37% (45% among films), against a bar of 15% and 90% for predicting no change", "least_change_taken_as_resolved": "57%"}, "mean bond length": {"bar": "missed, with an error in a change of 2.7% among films, against a bar of 2% and 22% for predicting no change", "least_change_taken_as_resolved": "4%"}, "mean coordination number": {"bar": "missed, with an error in a change of 13% (15% among films), against a bar of 10% and 69% for predicting no change", "least_change_taken_as_resolved": "17%"}}}, "atoms_in_the_cell": {"Ga": 26, "In": 14, "O": 60}, "density_g_per_cm3": 5.933, "youngs_modulus_gpa": 109.939, "mean_coordination": 4.925, "mean_bond_length_angstrom": 1.991, "formation_energy_ev_per_atom": -1.921, "bulk_modulus_gpa": 104.924, "shear_modulus_gpa": 41.475, "failures": [], "structure_from_the_learned_potential": {"cubic_cell_side_angstrom": 10.744, "positions_angstrom": {"Ga": [[9.243, 1.69, 7.135], [0.508, 10.502, 5.215], [1.4, 3.781, 1.908], [8.856, 9.449, 6.053], [0.669, 0.902, 1.955], [2.476, 8.619, 2.63], [4.409, 3.478, 1.818], [5.819, 5.89, 4.973], [5.897, 6.348, 9.792], [10.424, 9.028, 1.727], [0.493, 5.5, 9.615], [2.869, 6.078, 0.457], [8.472, 0.467, 3.179], [8.759, 4.717, 5.918], [5.176, 10.579, 2.446], [2.788, 5.511, 4.331], [7.542, 1.583, 9.517], [6.432, 8.295, 7.212], [8.055, 4.309, 9.134], [8.911, 6.917, 8.327], [6.036, 9.439, 10.507], [7.215, 8.466, 3.655], [2.265, 3.355, 7.248], [4.998, 3.338, 9.157], [5.072, 6.88, 1.937], [1.67, 0.19, 7.753]], "In": [[5.97, 0.794, 7.0], [0.391, 2.649, 9.658], [3.268, 1.4, 4.315], [8.059, 3.631, 1.775], [2.126, 8.484, 9.326], [3.325, 1.018, 10.348], [3.629, 8.853, 5.64], [0.796, 6.993, 6.426], [9.409, 9.878, 9.439], [3.736, 5.959, 7.547], [0.377, 2.899, 4.471], [10.224, 6.341, 3.345], [8.087, 7.086, 1.0], [6.162, 2.902, 4.213]], "O": [[3.762, 9.876, 3.531], [9.049, 5.409, 1.941], [7.454, 10.531, 9.979], [4.432, 4.765, 4.629], [1.442, 9.908, 1.584], [10.666, 8.813, 5.866], [9.986, 5.969, 5.33], [8.359, 8.603, 7.841], [9.416, 10.536, 4.584], [9.693, 0.065, 1.829], [4.806, 10.564, 0.618], [0.571, 9.72, 8.681], [0.13, 0.876, 6.692], [2.114, 1.847, 8.472], [3.767, 5.341, 1.922], [7.574, 3.025, 10.632], [3.967, 6.25, 9.647], [6.384, 8.486, 1.315], [5.286, 9.622, 6.636], [4.19, 2.919, 0.027], [2.184, 5.432, 6.14], [5.624, 1.579, 8.888], [6.841, 10.256, 3.296], [1.426, 1.637, 0.415], [5.034, 1.83, 5.556], [2.836, 7.445, 4.276], [0.713, 7.831, 2.705], [9.8, 4.326, 9.958], [1.159, 0.865, 3.819], [5.414, 6.814, 6.56], [6.078, 3.943, 2.432], [5.904, 8.153, 9.105], [8.36, 5.376, 7.53], [8.013, 2.212, 3.329], [7.193, 4.667, 4.969], [2.812, 2.873, 2.633], [4.909, 1.594, 2.894], [7.503, 8.317, 5.494], [2.646, 7.807, 7.331], [3.539, 7.793, 1.335], [2.13, 2.738, 5.54], [2.339, 10.481, 5.984], [6.177, 4.703, 8.975], [1.181, 4.899, 3.488], [5.869, 7.171, 3.608], [8.811, 8.018, 2.833], [1.055, 4.221, 8.327], [10.709, 6.829, 8.338], [3.947, 3.895, 7.746], [8.012, 0.283, 6.824], [9.586, 8.441, 0.189], [3.142, 10.224, 8.963], [6.208, 5.99, 0.818], [7.965, 6.368, 9.782], [9.572, 1.257, 9.153], [1.584, 4.581, 0.305], [10.657, 2.745, 2.382], [9.575, 3.07, 5.811], [7.884, 2.72, 7.971], [1.416, 6.967, 10.45]]}}, "structure_relaxed_by_dft": {"cubic_cell_side_angstrom": 10.702, "positions_angstrom": {"Ga": [[9.205, 1.674, 7.11], [0.522, 10.439, 5.176], [1.382, 3.717, 1.848], [8.853, 9.395, 6.044], [0.645, 0.882, 1.911], [2.471, 8.607, 2.607], [4.411, 3.432, 1.841], [5.823, 5.866, 4.968], [5.843, 6.339, 9.752], [10.364, 8.979, 1.72], [0.487, 5.491, 9.594], [2.846, 6.053, 0.487], [8.437, 0.472, 3.172], [8.751, 4.691, 5.916], [5.165, 10.542, 2.428], [2.825, 5.459, 4.216], [7.494, 1.584, 9.487], [6.429, 8.27, 7.186], [8.01, 4.311, 9.113], [8.9, 6.913, 8.328], [5.991, 9.415, 10.465], [7.199, 8.445, 3.66], [2.233, 3.366, 7.178], [4.965, 3.333, 9.13], [5.037, 6.881, 1.957], [1.68, 0.174, 7.715]], "In": [[5.943, 0.806, 6.978], [0.387, 2.643, 9.593], [3.25, 1.363, 4.3], [8.077, 3.595, 1.777], [2.133, 8.442, 9.322], [3.315, 1.028, 10.28], [3.639, 8.792, 5.618], [0.823, 6.93, 6.396], [9.378, 9.851, 9.427], [3.731, 5.926, 7.501], [0.369, 2.899, 4.416], [10.198, 6.315, 3.332], [8.031, 7.052, 1.012], [6.124, 2.918, 4.212]], "O": [[3.735, 9.859, 3.51], [9.012, 5.397, 1.939], [7.421, 10.492, 9.948], [4.459, 4.699, 4.631], [1.432, 9.865, 1.508], [10.659, 8.757, 5.876], [9.971, 5.937, 5.312], [8.34, 8.597, 7.837], [9.397, 10.434, 4.533], [9.618, 0.063, 1.777], [4.769, 10.546, 0.608], [0.59, 9.705, 8.717], [0.123, 0.829, 6.671], [2.104, 1.849, 8.434], [3.709, 5.338, 2.02], [7.506, 3.029, 10.6], [3.908, 6.235, 9.614], [6.348, 8.48, 1.337], [5.287, 9.593, 6.585], [4.153, 2.934, 0.043], [2.206, 5.382, 6.062], [5.561, 1.558, 8.876], [6.805, 10.234, 3.323], [1.431, 1.681, 0.422], [4.992, 1.82, 5.537], [2.886, 7.401, 4.221], [0.717, 7.842, 2.756], [9.753, 4.303, 9.954], [1.138, 0.851, 3.769], [5.398, 6.794, 6.542], [6.089, 3.942, 2.411], [5.868, 8.134, 9.064], [8.35, 5.371, 7.519], [7.992, 2.214, 3.368], [7.203, 4.653, 4.945], [2.787, 2.85, 2.645], [4.906, 1.612, 2.866], [7.507, 8.237, 5.489], [2.644, 7.767, 7.312], [3.527, 7.788, 1.295], [2.101, 2.696, 5.496], [2.356, 10.433, 5.942], [6.13, 4.709, 8.907], [1.163, 4.865, 3.431], [5.843, 7.159, 3.619], [8.788, 7.991, 2.821], [0.994, 4.224, 8.246], [0.001, 6.83, 8.316], [3.914, 3.874, 7.718], [7.975, 0.278, 6.766], [9.531, 8.38, 0.182], [3.169, 10.169, 8.911], [6.142, 5.975, 0.821], [7.922, 6.342, 9.761], [9.522, 1.268, 9.122], [1.61, 4.544, 0.259], [10.551, 2.734, 2.331], [9.566, 3.048, 5.805], [7.818, 2.713, 7.925], [1.372, 6.962, 10.48]]}}, "run_times": ["melt and quench on the learned potential PET-MAD-S 1.6 (with VASP's single points, to correct its pressure), 6 runs (100 atoms): 1,881 to 4,618 s each on 16 vCPUs (AMD EPYC, Intel Xeon).", "r²SCAN+rVV10 relaxation in VASP, 6 runs (100 atoms): 2,451 to 4,849 s each on 16 vCPUs (AMD EPYC, Intel Xeon).", "r²SCAN response to a field in VASP, 4 runs (100 atoms): 2,517 to 3,810 s each on 16 vCPUs (AMD EPYC).", "r²SCAN+rVV10 force constants in VASP, 4 runs (100 atoms): 1,405 to 2,334 s each on 16 vCPUs (AMD EPYC, Intel Xeon).", "r²SCAN+rVV10 elastic constants in VASP, 6 runs (100 atoms): 2,287 to 12,126 s each on 16 vCPUs (AMD EPYC, Intel Xeon).", "HSE06 levels in VASP, 4 runs (100 atoms): 292 to 417 s each on 16 vCPUs (AMD EPYC).", "r²SCAN optical spectrum in VASP, 4 runs (100 atoms): 1,908 to 2,230 s each on 16 vCPUs (AMD EPYC)."]}